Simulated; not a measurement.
{"formula": "LaPd2As2", "space_group": "I4/mmm", "property": "cell", "units": {"volume": "Å³ per atom", "a": "Å", "c": "Å"}, "notes": ["A calculated cell leaves out zero-point and thermal expansion, unless its method names them.", "The starting structure is a calculated one from the Materials Project, with 5 atoms in the primitive cell.", "A method without structure_from relaxed the crystal itself. Its time sums all of its runs on this crystal, with any search of magnetic orders. A method with structure_from starts from that ground state, whose runs its time leaves out, and so does one with relaxed_again_from, which then relaxes the crystal by its own method. Runs on elements and free atoms, which many crystals share, are mostly left out too. Machines differ, so like runs' times can differ severalfold. K-points are counted before symmetry."], "calculated": {"the local density approximation": [{"method": "LDA", "program": "our DFT code", "values": {"volume": 18.56, "a": 4.249, "c": 10.278}, "vCPU_hours": 0.1, "longest_run": "Our DFT code, LDA single point (5 atoms, 128 k-points, spin-polarised): 21 s on 4 vCPUs (Intel Xeon)"}], "GGAs": [{"method": "AM05", "program": "VASP 6.6.1", "values": {"volume": 18.94, "a": 4.276, "c": 10.361}}, {"method": "BLYP", "program": "our DFT code", "values": {"volume": 21.32, "a": 4.467, "c": 10.686}, "vCPU_hours": 0.14, "longest_run": "Our DFT code, BLYP single point (5 atoms, 128 k-points, spin-polarised): 22 s on 4 vCPUs (Intel Xeon)"}, {"method": "PBE", "program": "our DFT code", "values": {"volume": 19.91, "a": 4.351, "c": 10.518}, "vCPU_hours": 0.069, "longest_run": "Our DFT code, PBE single point with band energies (5 atoms, 512 k-points, bands at 199 k-points): 13 s on 4 vCPUs (Intel Xeon)"}, {"method": "PBEsol", "program": "our DFT code", "values": {"volume": 19.01, "a": 4.284, "c": 10.355}, "vCPU_hours": 0.094, "longest_run": "Our DFT code, PBEsol single point (5 atoms, 128 k-points, spin-polarised): 21 s on 4 vCPUs (Intel Xeon)"}, {"method": "revPBE", "program": "our DFT code", "values": {"volume": 20.27, "a": 4.375, "c": 10.588}, "vCPU_hours": 0.093, "longest_run": "Our DFT code, revPBE single point (5 atoms, 128 k-points, spin-polarised): 23 s on 4 vCPUs (Intel Xeon)"}, {"method": "RPBE", "program": "our DFT code", "values": {"volume": 20.41, "a": 4.385, "c": 10.615}, "vCPU_hours": 0.094, "longest_run": "Our DFT code, RPBE single point (5 atoms, 128 k-points, spin-polarised): 22 s on 4 vCPUs (Intel Xeon)"}], "GGAs with dispersion forces": [{"method": "BEEF-vdW", "program": "VASP 6.6.1", "values": {"volume": 20.23, "a": 4.375, "c": 10.569}}, {"method": "optB86b-vdW", "program": "VASP 6.6.1", "values": {"volume": 19.43, "a": 4.321, "c": 10.404}}, {"method": "optB88-vdW", "program": "VASP 6.6.1", "values": {"volume": 19.92, "a": 4.361, "c": 10.476}}, {"method": "PBE+D3", "program": "our DFT code", "values": {"volume": 19.08, "a": 4.276, "c": 10.436}, "vCPU_hours": 0.088, "longest_run": "Our DFT code, PBE+D3 relaxation (5 atoms, 972 k-points, 5 steps): 17 s on 4 vCPUs (Intel Xeon)"}, {"method": "rev-vdW-DF2", "program": "VASP 6.6.1", "values": {"volume": 19.53, "a": 4.33, "c": 10.417}}, {"method": "revPBE+D3", "program": "our DFT code", "values": {"volume": 18.7, "a": 4.235, "c": 10.427}, "vCPU_hours": 0.081, "longest_run": "Our DFT code, revPBE+D3 relaxation (5 atoms, 972 k-points, 5 steps): 18 s on 4 vCPUs (Intel Xeon)"}, {"method": "rVV10", "program": "VASP 6.6.1", "values": {"volume": 20.54, "a": 4.402, "c": 10.597}}, {"method": "vdW-DF-cx", "program": "VASP 6.6.1", "values": {"volume": 19.09, "a": 4.295, "c": 10.348}}, {"method": "vdW-DF2", "program": "VASP 6.6.1", "values": {"volume": 22.18, "a": 4.534, "c": 10.786}}, {"method": "vdW-DF3-opt2", "program": "VASP 6.6.1", "values": {"volume": 19.45, "a": 4.324, "c": 10.402}}], "meta-GGAs": [{"method": "LAK", "program": "VASP 6.6.1", "values": {"volume": 20.51, "a": 4.381, "c": 10.683}}, {"method": "MS2", "program": "VASP 6.6.1", "values": {"volume": 19.03, "a": 4.289, "c": 10.343}}, {"method": "revTPSS", "program": "VASP 6.6.1", "values": {"volume": 19.1, "a": 4.278, "c": 10.439}}, {"method": "r²SCAN", "program": "our DFT code", "values": {"volume": 19.58, "a": 4.338, "c": 10.406}, "vCPU_hours": 0.068, "longest_run": "Our DFT code, r²SCAN relaxation (5 atoms, 400 k-points, 5 steps): 13 s on 4 vCPUs (Intel Xeon)"}, {"method": "r²SCAN", "program": "VASP 6.6.1", "values": {"volume": 19.55, "a": 4.336, "c": 10.401}}, {"method": "r²SCAN+D3", "program": "our DFT code", "values": {"volume": 19.21, "a": 4.302, "c": 10.38}, "vCPU_hours": 0.11, "longest_run": "Our DFT code, r²SCAN+D3 relaxation (5 atoms, 972 k-points, 5 steps): 22 s on 4 vCPUs (Intel Xeon)"}, {"method": "r²SCAN+D4", "program": "our DFT code", "values": {"volume": 19.38, "a": 4.317, "c": 10.399}, "vCPU_hours": 0.12, "longest_run": "Our DFT code, r²SCAN+D4 single point (5 atoms, 128 k-points, spin-polarised): 24 s on 4 vCPUs (Intel Xeon)"}, {"method": "r²SCAN+rVV10", "program": "our DFT code", "values": {"volume": 19.33, "a": 4.313, "c": 10.39}, "vCPU_hours": 0.14, "longest_run": "Our DFT code, r²SCAN+rVV10 single point (5 atoms, 128 k-points, spin-polarised): 28 s on 4 vCPUs (Intel Xeon)"}, {"method": "SCAN", "program": "VASP 6.6.1", "values": {"volume": 19.34, "a": 4.319, "c": 10.367}}], "hybrid functionals": [{"method": "B3LYP", "program": "our DFT code", "values": {"volume": 20.6, "a": 4.464, "c": 10.335}, "vCPU_hours": 38, "longest_run": "Our DFT code, B3LYP single point (5 atoms, 147 k-points, spin-polarised): 48 min on 16 vCPUs (Intel Xeon)"}, {"method": "HSE06", "program": "our DFT code", "values": {"volume": 19.41, "a": 4.352, "c": 10.249}, "vCPU_hours": 35, "longest_run": "Our DFT code, HSE06 relaxation (5 atoms, 147 k-points, 5 steps): 57 min on 16 vCPUs (Intel Xeon)"}, {"method": "HSE06+D3", "program": "our DFT code", "values": {"volume": 18.35, "a": 4.24, "c": 10.207}, "vCPU_hours": 24, "longest_run": "Our DFT code, HSE06+D3 relaxation (5 atoms, 147 k-points, 6 steps): 40 min on 16 vCPUs (Intel Xeon)"}, {"method": "HSEsol", "program": "our DFT code", "values": {"volume": 18.85, "a": 4.301, "c": 10.193}, "vCPU_hours": 24, "longest_run": "Our DFT code, HSEsol single point (5 atoms, 147 k-points, spin-polarised): 36 min on 16 vCPUs (Intel Xeon)"}, {"method": "PBE0", "program": "our DFT code", "values": {"volume": 19.36, "a": 4.337, "c": 10.296}, "vCPU_hours": 48, "longest_run": "Our DFT code, PBE0 single point (5 atoms, 147 k-points, spin-polarised): 78 min on 16 vCPUs (Intel Xeon)"}, {"method": "r²SCAN0", "program": "our DFT code", "values": {"volume": 19.25, "a": 4.332, "c": 10.254}, "vCPU_hours": 30, "longest_run": "Our DFT code, r²SCAN0 single point (5 atoms, 147 k-points, spin-polarised): 43 min on 16 vCPUs (AMD EPYC)"}, {"method": "r²SCANh", "program": "our DFT code", "values": {"volume": 19.45, "a": 4.341, "c": 10.324}, "vCPU_hours": 42, "longest_run": "Our DFT code, r²SCANh single point (5 atoms, 147 k-points, spin-polarised): 68 min on 16 vCPUs (Intel Xeon)"}]}, "without_a_value": [{"methods": ["OFR2 in VASP"], "why": "Our set-up doesn't run it."}]}